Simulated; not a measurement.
{"formula": "CuCoCrO4", "space_group": "P4_122", "property": "magnetic ground state among collinear orders", "method": {"name": "r²SCAN+U (U = 3 eV on Cu, 2.3 eV on Co and 1 eV on Cr)", "program": "dft", "known_error": "On oxides and halides with a U in our tests, it told rightly whether a magnet has a net moment or is an antiferromagnet in 158 of 184, missed measured ordered moments by 0.3 μB on average, and gave an order to 10 of 11 that really have none. Its competing phases and elements may have used any of our builds. Put on one zero, their energies agreed within 0.13 meV per atom in nine of ten, but about one magnetic run in fifty ended in another state."}, "notes": ["The moments are spins alone, and a site's is that within a sphere whose radius is about 0.4 of its atom's shortest bond.", "A label such as O1 counts that element's sites, in the structure's order.", "In our tests on ten oxides and oxychlorides of divalent Cu, the gap in r²SCAN with a U missed measured ones by 0.4 eV on average, and was from 1.0 too narrow to 0.4 too wide.", "Where Cu is beyond divalent, the gap and the moments can be false: r²SCAN with a U gave both to LaCuO₃, whose films are paramagnetic metals (Wang et al., arXiv:2504.07369, 2025)."], "caution": "Some of these results are doubtful; see the notes after them.", "structure": {"cell": {"a": 5.874, "c": 8.315}, "sites": [["Cu", "4a", 0, 0.2477, 0], ["Co", "4c", 0.2504, 0.2504, 0.375], ["Cr", "4b", 0.5, 0.2468, 0], ["O", "8d", 0.0216, 0.2537, 0.7593], ["O", "8d", 0.2533, 0.4774, 0.9875]], "relaxed_in": "r²SCAN+U (U = 3 eV on Cu, 2.3 eV on Co and 1 eV on Cr)", "starting_structure": "a calculated one from the Open Quantum Materials Database"}, "values": {"magnetic_order": "ferrimagnetic", "kind_of_order_is_decided_in_this_method": true, "net_moment_μB_per_formula_unit": 4.0, "magnetisation_T": 0.65, "site_moments_μB": {"Cu": -0.9, "Co": 2.42, "Cr": 2.38, "O1": -0.23, "O2": -0.11}, "list_of_orders": [{"order": "the ground state's order (spins opposed in none of the Cu–Cu pairs at 2.92 Å, all of the Cr–Cu pairs at 2.95 Å, all of the Co–Cu pairs at 3.45 Å and none of the Co–Co pairs at 3.61 Å)", "energy_meV_per_magnetic_atom": -107}, {"order": "spins opposed in none of the Cu–Cu pairs at 2.92 Å, all of the Cr–Cu pairs at 2.95 Å, 3/4 of the Co–Cu pairs at 3.45 Å and half of the Co–Co pairs at 3.61 Å", "energy_meV_per_magnetic_atom": -104}, {"order": "spins opposed in none of the Cu–Cu pairs at 2.92 Å, all of the Cr–Cu pairs at 2.95 Å, half of the Co–Cu pairs at 3.45 Å and all of the Co–Co pairs at 3.61 Å", "energy_meV_per_magnetic_atom": -101}, {"order": "Cr opposed to Cu and Co (spins opposed in none of the Cu–Cu pairs at 2.92 Å, all of the Cr–Cu pairs at 2.95 Å, none of the Co–Cu pairs at 3.45 Å and none of the Co–Co pairs at 3.61 Å)", "energy_meV_per_magnetic_atom": -88}, {"order": "spins opposed in all of the Cu–Cu pairs at 2.92 Å, half of the Cr–Cu pairs at 2.95 Å, half of the Co–Cu pairs at 3.45 Å and half of the Co–Co pairs at 3.61 Å", "energy_meV_per_magnetic_atom": -67}, {"order": "Co opposed to Cu and Cr (spins opposed in none of the Cu–Cu pairs at 2.92 Å, none of the Cr–Cu pairs at 2.95 Å, all of the Co–Cu pairs at 3.45 Å and none of the Co–Co pairs at 3.61 Å)", "energy_meV_per_magnetic_atom": -66}, {"order": "parallel spins", "energy_meV_per_magnetic_atom": 0}]}, "ground_state": {"method": "r²SCAN+U", "program": "dft", "energy_above_hull_meV_per_atom": 57}, "notes_on_the_results": {"notes": ["By their coarse meshes of k-points, the list's energies can be several meV off.", "Spins are opposed in all of the Cr–Cu pairs at 2.94 Å and in none of the Cr–Cr pairs at 2.96 Å.", "This is the lowest state found from 55 collinear starts. The list's distances and energies, per Cu or Co or Cr atom, are from rougher runs with fewer k-points, on the structure relaxed from parallel spins. With the two compared states relaxed and with the full k-points, this state lies 112 meV per Cu or Co or Cr atom below parallel spins. The list leaves out further states, from −100 up.", "The electrons with a U may settle in several states, and this is the lowest that a search found in this cell."]}}